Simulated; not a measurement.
{"formula": "MgCdSn2As4", "space_group": "I-4", "property": "point defect", "of": {"defect": "Al on Sn's site", "site": ["Sn", "2b", 0, 0, 0.5]}, "method": {"name": "HSE06 supercell at one k-point, with the atoms held where r²SCAN+rVV10 left them after a search in PBEsol, and corrected for its size", "program": "VASP 6.6.1, with our DFT code for the band gap and the permittivities, and pydefect 0.10.1 for the correction", "known_error": "Only two deep acceptors' levels were checked, which were 0.06 and 0.13 eV deeper than measured."}, "notes": ["Only the nearest neighbours are listed, so longer bonds may be left out.", "A shallow level's depth isn't the hybrid's own, since the model takes its mass and permittivity from the study in r²SCAN."], "caution": "Some of these results are doubtful; see the notes after them.", "values": {"host_band_gap_eV": 0.84, "stable_charges": [0, -1], "transition_levels": [{"charges": "0/-1", "above_valence_band_eV": 0.02, "below_conduction_band_eV": 0.82, "kind": "shallow acceptor"}]}, "structure": {"cell": {"a": 6.094, "c": 11.909}, "sites": [["Mg", "2a", 0, 0, 0], ["Cd", "2c", 0, 0.5, 0.25], ["Sn", "2b", 0, 0, 0.5], ["Sn", "2d", 0, 0.5, 0.75], ["As", "8g", 0.2469, 0.2521, 0.8765]], "relaxed_in": "r²SCAN+rVV10", "starting_structure": "a calculated one from the Open Quantum Materials Database"}, "ground_state": {"method": "r²SCAN+rVV10", "program": "our DFT code", "energy_above_hull_meV_per_atom": 0, "magnetic_order": "none"}, "notes_on_the_results": {"notes": ["Charges from +1 to −1 were calculated, in a supercell of 48 atoms whose images lie 11.3 Å apart. There, at one mean-value k-point, away from Γ, VASP relaxed nine defect structures with PBEsol, and then, with r²SCAN+rVV10, the best at each charge that the defect held. A relaxation stops, often at its first step in the second functional, once it is predicted to gain under 4 meV more in the first or 8 meV in the second, and that gain is counted. One that runs out of steps may have up to 50 meV left. The size correction (after Kumagai and Oba) uses a static permittivity of 13.8 to 14.3 by axis. Of two sites it is on the one that is lowest at a charge of −1, by 0.01 eV in PBEsol. Its other charges were started only there, and on another site its levels may differ.", "VASP then ran HSE06 on two of the defect's structures and on the perfect cell, with the atoms held. Those are the states that were stable in r²SCAN or might become so, and the hybrid hasn't tested any other charge. The valence-band top is the perfect cell's highest level, moved by r²SCAN's step from its k-point to the true top, and the gap of 0.8 eV is HSE06's by our DFT code. These values leave out spin–orbit coupling, which narrows the ground state's gap by 0.08 eV.", "As the Fermi level rises through the gap, the defect's charge goes from 0 to −1. (0/−1) is shallow: no deeper state of its hole was found, and a hydrogen-like model with a calculated band mass of 0.29 free-electron masses binds it by roughly 0.02 eV. No positive state was found to be stable in the gap.", "Counting from the valence-band top, the study from r²SCAN+rVV10's energies, in the same gap, has (0/−1) shallow, about 0.02 eV from the valence-band top by a hydrogen-like model.", "At a charge of −1, it has 4 As at 2.46 Å, where Sn had 4 As at 2.61 Å.", "In HSE06 some of the charge is in a band at a charge of 0, so that state is left out.", "These further numbers aren't settled. A state at a charge of 0 isn't counted, since some of the charge is in a band. If it is counted, then by HSE06's own states, at 0 and −1, (0/−1) lies 0.08 eV above the valence-band top. The energy of so spread a hole depends on the cell. At its one k-point, the perfect crystal's highest filled level lies 0.20 eV below the valence-band top, and the hole gains up to 0.10 eV by exchange with itself.", "The remaining notes are on the crystal's structure and ground state.", "At its size, the gap in r²SCAN+rVV10 is typically 20 to 40% too narrow, by our tests, and can be under half the real one."]}, "run_times": {"this_property": ["Our DFT code, r²SCAN single point, 2 runs (8 atoms): 11 s (4×4×4 k-mesh) and 19 s (200 k-points) on 4 vCPUs (AMD EPYC).", "Our DFT code, r²SCAN single point with band energies, 3 runs (8 atoms, 5×5×5 k-mesh): from 12 s (bands at 3 k-points) to 30 s (bands at 97 k-points) on 4 vCPUs (AMD EPYC), summing to 56 s.", "Our DFT code, HSE06 single point (8 atoms, 75 k-points): 43 s on 16 vCPUs (AMD EPYC).", "Our DFT code, r²SCAN DFPT Γ-point phonons, permittivity and Born charges with their ground state (8 atoms, 200 k-points, further k-points of its own for the field's response): 2.8 min on 16 vCPUs (AMD EPYC).", "pydefect, finite-size charge corrections, 9 runs: 2 to 3 s each on 4 vCPUs, summing to 21 s.", "Its runs, timed or not, include those on the perfect crystal, and the semilocal search for the defect's structures."]}}